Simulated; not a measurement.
{"formula": "PdS2", "space_group": "Pbca", "property": "relaxed structure and ground state", "method": {"name": "RPBE", "program": "dft", "in_general": "The crystal is relaxed with density functional theory in a plane-wave PAW code, using RPBE, a GGA functional, with spin. DFT starts from a learned potential's guess (PET-MAD or PET-OMat) where that lies near the starting structure, and from the starting structure too where the guess goes far. A few collinear magnetic orders are tried wherever a moment survives, and the relaxation keeps the starting symmetry unless such an order lowers it. All this is at 0 K, for perfectly ordered crystals, without zero-point energy, spin–orbit coupling, a Hubbard U or long-range dispersion forces."}, "caution": "Some of these results are doubtful; see the notes after them.", "structure": {"cell": {"a": 5.531, "b": 5.626, "c": 11.882}, "sites": [["Pd", "4a", 0, 0, 0], ["S", "8c", 0.1047, 0.1111, 0.4468]], "relaxed_in": "RPBE", "starting_structure": "a measured one from the Crystallography Open Database", "before_relaxation": {"space_group": "Pbca", "cell": {"a": 5.46, "b": 5.541, "c": 7.531}, "sites": [["Pd", "4a", 0, 0, 0], ["S", "8c", 0.107, 0.112, 0.425]]}}, "values": {"volume_Å3_per_atom": 30.81, "density_g_per_cm3": 3.06, "formation_energy_eV_per_atom": -0.256, "band_gap_eV": 1.07, "least_direct_gap_eV": 1.58, "magnetic_order": "none"}, "measured": ["The calculation began from the structure of COD 2310589 (Grønvold and Røst, Acta Crystallographica 10, 329, 1957)."], "notes_on_the_results": {"notes": ["Relaxed PdS₂: space group Pbca, 12 atoms in the primitive cell, 30.81 Å³ per atom, 3.06 g/cm³", "Neighbours: Pd has 4 S (2 at 2.35 and 2 at 2.36 Å) [PdS₄ square, angles 87 to 93°]. S has 1 S at 2.12 Å and 2 Pd at 2.35 and 2.36 Å. The shortest Pd–Pd distance is 3.94 Å.", "The strongest bonds, judged by their lengths, form layers, and the shortest contact between those is Pd–S at 5.38 Å.", "DFT ends in this structure from a learned potential's guess, which lay near the starting structure.", "Formation energy: −0.256 eV per atom, from fcc Pd (space group Fm-3m, ferromagnetic in RPBE, unlike the real metal) and orthorhombic S₈ (space group Fddd).", "Magnetism: no moments survive from a start with parallel spins.", "Band gap (RPBE): 1.07 eV, indirect, from Γ to the zone-boundary point k = (0.5, 0.5, 0). The least direct gap is 1.58 eV, at a point near k = (0.39, 0, 0). Here k is in the reciprocal axes of the conventional cell."], "on_the_method": {"caveats": ["Its layers, chains or molecules are all but unbound in this functional, so its volume probably depends on where the relaxation stopped."]}}, "run_times": {"this_calculation": ["RPBE single point (12 atoms, 36 k-points, spin-polarised): 7 s on 4 vCPUs (AMD EPYC).", "RPBE relaxation, 2 runs (12 atoms): 10 s (60 k-points, 2 steps) and 2.5 min (72 k-points, 24 steps) on 4 vCPUs (AMD EPYC).", "RPBE relaxation (12 atoms, 100 k-points, 2 steps): 5 s on 16 vCPUs (AMD EPYC).", "RPBE single point with band energies, 2 runs (12 atoms, 24 k-points): 14 s (bands at 57 k-points) and 27 s (bands at 16 k-points) on 4 vCPUs.", "Together these used 15 vCPU-minutes."]}}